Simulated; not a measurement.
{"formula": "Ce3PdPt2TlPb2", "space_group": "Amm2", "property": "Bader charges", "method": {"name": "r²SCAN, with Bader's analysis of the density", "program": "our DFT code", "known_error": "In our tests on over 100 crystals, our DFT code's and VASP's mean charges of an element differed by 0.01 e in the median, and by about 0.3 e at most, in perchlorates, where our DFT code's match a calculation with all the electrons."}, "notes": ["A Bader charge is not an oxidation state: in a salt it's usually smaller, and in an alloy it also counts how the atoms share the space.", "Our own script averages the atoms' charges, and gives any maximum of the density on a bond between two like atoms of a non-metal or metalloid to those atoms.", "The values leave out spin–orbit coupling.", "The remaining notes are on the crystal's structure and ground state.", "r²SCAN leaves the 4f electron of trivalent Ce at the Fermi level, which can make an insulator a metal. A partly filled 4f shell has several states in r²SCAN, and a calculation can end in one that is up to 0.1 eV per atom above the lowest.", "r²SCAN can give a metal moments that are too large, or that the real one lacks, and can choose the wrong order."], "caution": "Some of these results are doubtful; see the notes after them.", "values": {"mean_charges_e": null}, "structure": {"cell": {"a": 4.052, "b": 13.648, "c": 7.862}, "sites": [["Ce", "2a", 0, 0, 0], ["Ce", "4d", 0, 0.2056, 0.3712], ["Pd", "2a", 0, 0, 0.5806], ["Pt", "4e", 0.5, 0.1663, 0.0806], ["Tl", "2b", 0.5, 0, 0.3244], ["Pb", "4e", 0.5, 0.1268, 0.7062]], "relaxed_in": "r²SCAN", "starting_structure": "a calculated one from the Open Quantum Materials Database"}, "ground_state": {"method": "r²SCAN", "program": "our DFT code", "energy_above_hull_meV_per_atom": 0, "magnetic_order": "ferrimagnetic"}, "notes_on_the_results": {"notes": ["A run for this analysis departs from the ground state's: a moment differs by 1.92 μB. So one of the two isn't converged, or they are in different states. For that reason its figures, which follow, don't count as the crystal's values.", "Bader charges, in e, as each element's mean: Ce +1.50, Pd −0.76, Pt −1.49, Tl −0.30 and Pb −0.23.", "The atoms' regions have mean volumes, in Å³, of: Ce 21.2, Pd 20.9, Pt 27.6, Tl 25.1 and Pb 26.3.", "The remaining notes are on the crystal's structure and ground state.", "A further run with spin–orbit coupling ended with markedly other moments than the ground state's, which may or may not be the coupling's doing."]}, "run_times": {"this_property": ["Our DFT code, r²SCAN single point with Bader charges (9 atoms, 480 k-points, spin-polarised): 19 min on 16 vCPUs (Intel Xeon)."]}}